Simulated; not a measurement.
{"formula": "Gd2Ti2O7", "space_group": "Fd-3m", "property": "thermal expansion", "method": {"name": "the quasi-harmonic approximation to first order (Grüneisen's relation), by finite displacements in r²SCAN", "program": "The DFT code for the forces and stresses, with our own scripts for the phonons and their sums", "known_error": "In our test of r²SCAN on 31 insulators without moments, mostly simple and all bonded in three dimensions, which left out unsettled results, the mean coefficient near 300 K was typically 9% from the measured one, and nine in ten were within 20%."}, "notes": ["The remaining notes are on the crystal's structure and ground state.", "In a wide-gap oxide of Ti, V, Nb, Ta, Mo or W, the gap in r²SCAN is typically 0 to 15% below the measured edge of absorption, by our tests.", "r²SCAN can choose the wrong magnetic order, or give one to a crystal that really has none."], "caution": "Some of these results are doubtful; see the notes after them.", "values": {"mean_linear_expansion_at_300_K_1e-6_per_K": null}, "structure": {"origin_choice": 2, "cell": {"a": 10.178}, "sites": [["Gd", "16c", 0, 0, 0], ["Ti", "16d", 0.5, 0.5, 0.5], ["O", "8a", 0.125, 0.125, 0.125], ["O", "48f", 0.4225, 0.125, 0.125]], "relaxed_in": "r²SCAN", "starting_structure": "a calculated one from the Materials Project"}, "ground_state": {"method": "r²SCAN", "program": "dft", "energy_above_hull_meV_per_atom": 0, "magnetic_order": "antiferromagnetic"}, "notes_on_the_results": {"notes": ["The expansion isn't settled, since at the wavevectors that were sampled some modes change so steeply with strain that by 300 K the terms which this first-order theory leaves out are large. The mode most at fault lies at 35 cm⁻¹, with 73% of its kinetic energy on Ti, and has a Grüneisen parameter of 70.3. Taken at face value it gives a mean linear coefficient of 45.1 × 10⁻⁶/K. The numbers that follow may be far off, and aren't counted as results. The phonons are frozen waves at one special wavevector, in a supercell of 44 atoms, with the crystal pulled and pushed by up to 0.8%. The wavevectors were chosen from the lattice alone, since none of the learned potentials could guide the choice.", "At 300 K the mean linear coefficient is 45.1 × 10⁻⁶/K. The mean coefficient is 40.5 at 100 K, 43.7 at 200 K and 45.9 at 400 K. By 500 K its mean length has changed by over 1.7%, beyond which this first-order theory isn't trusted. At face value, and if the crystal stays solid, it gives 46.2 at 500 K, 46.6 at 700 K, 46.8 at 1000 K, 46.9 at 1300 K and an average of 46.4 from 300 to 1000 K, which isn't counted as a result. The modes and the stiffness are kept as at 0 K, so above 300 K a real crystal's coefficient usually rises further than these do.", "At 300 K the coefficient is the mean Grüneisen parameter, 9.79, times the heat capacity, 2.71 J/(K cm³), over three times the bulk modulus, 196.0 GPa by Reuss's bound, all at the volume that zero-point motion gives at 0 K. The first two multiply to the thermal pressure coefficient, by which the pressure rises at fixed volume: 26.54 MPa/K. The full quasi-harmonic approximation, which lets the crystal soften as it swells, runs away by 300 K. Here the full approximation takes each frequency as a straight line in the strain. In our test on seven cubic crystals, a fifth to a third of its rise over the first-order value came from that simplification.", "The lowest third of the modes, at 125 cm⁻¹ on average and with 50% of their kinetic energy on Gd, have a Grüneisen parameter of 21.76, and add 40.6 × 10⁻⁶/K to the mean coefficient. For the middle third (315 cm⁻¹, 66% on O) those are 1.72 and 2.8, and for the highest (548 cm⁻¹, 93% on O) 1.51 and 1.7. Each parameter may be off by 0.4 or more. No mode at these wavevectors has a negative Grüneisen parameter.", "Zero-point motion changes the static crystal's volume by +0.82%, and warming to 300 K by a further +3.69%, which makes 12.52 Å³ per atom. That takes the bulk modulus from the static crystal's 201.8 GPa to 170.7. The heat capacity at 300 K is 19.7 J/(K·mol of atoms) at constant volume, and 27.6 at constant pressure.", "The calculated modes' frequencies follow, in cm⁻¹ at the volume of 0 K, with each one's Grüneisen parameter under an even pressure in brackets. At X: 2 × 14 (170), 2 × 36 (28), 2 × 50 (11), 2 × 64 (7.13), 2 × 100 (3.96), 2 × 118 (1.41), 2 × 163 (2.76), 2 × 186 (2.26), 2 × 201 (1.90), 2 × 219 (1.21), 2 × 226 (0.96), 2 × 236 (0.79), 2 × 245 (2.01), 2 × 262 (2.69), 2 × 275 (2.10), 2 × 308 (1.75), 2 × 324 (0.72), 2 × 343 (2.42), 2 × 348 (1.93), 2 × 349 (1.30), 2 × 368 (1.75), 2 × 406 (1.46), 2 × 408 (2.08), 2 × 414 (0.97), 2 × 448 (1.55), 2 × 460 (1.30), 2 × 534 (1.95), 2 × 543 (1.77), 2 × 564 (1.76), 2 × 574 (1.23), 2 × 585 (1.13), 2 × 726 (1.34), 2 × 775 (1.33).", "In DFT the crystal has no imaginary mode at the wavevectors that were calculated for these numbers, at the volume that it has at rest. But in the learned potential PET-OMat, which relaxes the structure in place of DFT, the crystal has an imaginary mode of 83i cm⁻¹ at rest or under a slight strain. None of the distortions that DFT tried, frozen in with nothing relaxed, lowers its energy noticeably. If it has a very soft mode after all, so few wavevectors miss what that adds. Left out are defects, melting and other changes of phase, and any anharmonicity beyond the modes' shift with strain. The spins are held in their order of 0 K at every temperature, so the change of volume as that order is lost, as in Invar, is left out too, as is their heat capacity.", "In its harmonic spectrum, by frozen waves, a mode at Γ or on the zone's boundary is too soft, beside the calculation's noise, to be sure of its frequency or that it's real.", "The remaining notes are on the crystal's structure and ground state.", "Learned potentials relaxed some other structures of this formula and put them higher, and DFT didn't calculate them, so one may still be lower."]}, "run_times": {"this_property": ["The learned potential PET-OMat, relaxation, and quasi-harmonic phonons in supercells (22-atom unit cell): 2.3 min on 4 vCPUs (AMD EPYC).", "The learned potential PET-OMat, search for soft phonons and shears in small supercells, with nothing relaxed (22-atom unit cell, 3 irreducible q-points): 44 s on 4 vCPUs (AMD EPYC).", "The learned potential PET-MAD, search for soft phonons and shears in small supercells, with nothing relaxed (22-atom unit cell, 3 irreducible q-points): 63 s on 4 vCPUs (AMD EPYC).", "r²SCAN single point, 36 runs (spin-polarised): from 18 s (22 atoms, 5×5×5 k-mesh) to 1.9 min (44 atoms, 36 k-points) on 16 vCPUs, summing to 32 min.", "r²SCAN single point, 2 runs (44 atoms, spin-polarised): 31 s (25 k-points) and 51 s (36 k-points) on 4 vCPUs (AMD EPYC).", "Together these used 9.0 vCPU-hours."]}}